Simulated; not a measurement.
{"formula": "Ca8Mg2Cu", "space_group": "C2/m", "property": "Bader charges", "method": {"name": "r²SCAN, with Bader's analysis of the density", "program": "our DFT code", "known_error": "In our tests on over 100 crystals, our DFT code's and VASP's mean charges of an element differed by 0.01 e in the median, and by about 0.3 e at most, in perchlorates, where our DFT code's match a calculation with all the electrons."}, "notes": ["A Bader charge is not an oxidation state: in a salt it's usually smaller, and in an alloy it also counts how the atoms share the space.", "Our own script averages the atoms' charges, and gives any maximum of the density on a bond between two like atoms of a non-metal or metalloid to those atoms.", "Electrons between the atoms, as in an electride, count as an atom's unless the density has a maximum there."], "values": {"mean_charges_e": {"Ca": 1.09, "Mg": -2.73, "Cu": -3.25}, "mean_basin_volumes_Å3": {"Ca": 21.4, "Mg": 73.1, "Cu": 64.4}}, "structure": {"cell": {"a": 19.217, "b": 5.778, "c": 7.294, "beta": 109.39}, "sites": [["Ca", "4i", 0.0929, 0, 0.4195], ["Ca", "4i", 0.1431, 0, 0.9528], ["Ca", "4i", 0.2948, 0, 0.7183], ["Ca", "4i", 0.4847, 0, 0.2189], ["Mg", "4i", 0.3187, 0, 0.2805], ["Cu", "2a", 0, 0, 0]], "relaxed_in": "r²SCAN", "starting_structure": "a calculated one from the Alexandria database"}, "ground_state": {"method": "r²SCAN", "program": "our DFT code", "energy_above_hull_meV_per_atom": 62, "magnetic_order": "none"}, "run_times": {"this_property": ["Our DFT code, r²SCAN single point with Bader charges (11 atoms, 243 k-points): 19 s on 16 vCPUs (AMD EPYC)."]}}